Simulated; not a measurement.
{"formula": "TiFeIrIn", "space_group": "F-43m", "property": "phonon spectrum", "method": {"name": "harmonic phonons by finite displacements in r²SCAN", "program": "Our DFT code for the forces and phonopy 4.13 for the interpolation, with our own scripts for the force constants and sums", "known_error": "In our tests of r²SCAN, 11 of 136 crystals with a measured structure had an imaginary mode, and in 7 crystals whose lowest mode was at 20i to 73i cm⁻¹, VASP's lay within 9 cm⁻¹ of it."}, "notes": ["The force constants are from frozen waves at 6 distinct wavevectors, on a superlattice that is at least 8 Å across.", "In its magnetic state the force constants repeat in a cell 2 times the primitive one, in which modes are counted.", "The electrons are smeared by 0.15 eV, which weakens any anomaly that comes from the Fermi surface.", "The modes are counted in a larger cell than the crystal's primitive one, and each wave holds several of the crystal's own. So Γ, the zone's boundary and a wave that doubles the cell are here the larger cell's, and no frequency counts as the crystal's value at one of those.", "The k-points can move a metal's low modes far: in our tests a denser mesh raised one by half in one metal, and made a large imaginary one real in another.", "A negative frequency is an imaginary one.", "Wavevectors q are in the reciprocal axes of the conventional cell.", "The values leave out spin–orbit coupling.", "The remaining notes are on the crystal's structure and ground state.", "r²SCAN puts the magnetic metals Cr, Fe and Co too low in energy beside many of their compounds, so one that has been made can seem unstable, most of all where that element is among its competing phases.", "r²SCAN can give a metal moments that are too large, or that the real one lacks, and can choose the wrong order."], "caution": "Some of these results are doubtful; see the notes after them.", "structure": {"cell": {"a": 6.259}, "sites": [["Ti", "4a", 0, 0, 0], ["Fe", "4c", 0.25, 0.25, 0.25], ["Ir", "4d", 0.75, 0.75, 0.75], ["In", "4b", 0.5, 0.5, 0.5]], "relaxed_in": "r²SCAN", "starting_structure": "a calculated one from the Open Quantum Materials Database"}, "values": {"has_imaginary_modes": true, "most_imaginary_frequency_cm-1": -112, "most_imaginary_at": "q = (1/2, 1/2, 1/2), in the larger cell", "highest_frequency_cm-1": 255, "dispersion_in_the_larger_cell_cm-1": {"(ζ, 0, 0)": {"ζ = 0": [0, 0, 0, 60, 60, 103, 103, 141, 150, 150, 152, 152, 152, 164, 191, 191, 202, 205, 208, 208, 208, 226, 234, 234], "ζ = 1/4*": [-7, 37, 55, 60, 60, 119, 120, 124, 137, 143, 149, 153, 155, 168, 184, 186, 199, 204, 208, 209, 213, 215, 229, 233], "ζ = 1/2*": [24, 56, 59, 67, 92, 110, 119, 130, 141, 141, 145, 154, 164, 167, 180, 186, 196, 199, 204, 214, 217, 221, 226, 233], "ζ = 3/4*": [51, 59, 67, 77, 103, 110, 129, 139, 144, 152, 154, 154, 167, 172, 177, 185, 191, 195, 222, 226, 233, 234, 234, 240], "ζ = 1": [66, 66, 72, 72, 108, 108, 149, 149, 153, 153, 155, 155, 162, 162, 181, 181, 194, 194, 233, 233, 240, 240, 244, 244]}, "(ζ, ζ, 0)": {"ζ = 0": [0, 0, 0, 60, 60, 103, 103, 141, 150, 150, 152, 152, 152, 164, 191, 191, 202, 205, 208, 208, 208, 226, 234, 234], "ζ = 1/8*": [-10, 15, 45, 59, 60, 111, 114, 130, 140, 145, 150, 151, 159, 167, 185, 190, 199, 205, 206, 209, 211, 220, 232, 232], "ζ = 1/4*": [-30, 28, 40, 58, 81, 110, 119, 129, 133, 140, 148, 150, 153, 170, 181, 181, 195, 206, 206, 212, 213, 214, 226, 228], "ζ = 3/8*": [-56, -49, 39, 55, 94, 104, 114, 116, 133, 137, 150, 152, 158, 169, 170, 179, 196, 202, 209, 213, 216, 217, 220, 224], "ζ = 1/2": [-67, -67, 48, 48, 97, 97, 111, 111, 132, 132, 152, 152, 166, 166, 172, 172, 198, 198, 212, 212, 215, 215, 224, 224]}, "(ζ, ζ, ζ)": {"ζ = 0": [0, 0, 0, 60, 60, 103, 103, 141, 150, 150, 152, 152, 152, 164, 191, 191, 202, 205, 208, 208, 208, 226, 234, 234], "ζ = 1/8*": [-11, 17, 44, 60, 61, 102, 105, 132, 139, 145, 149, 150, 159, 166, 184, 189, 194, 206, 208, 210, 211, 218, 231, 231], "ζ = 1/4*": [-22, -21, 54, 54, 82, 90, 108, 123, 134, 135, 146, 150, 154, 164, 179, 184, 189, 202, 207, 210, 212, 214, 223, 225], "ζ = 3/8*": [-84, -83, 44, 53, 90, 97, 109, 117, 132, 132, 139, 145, 156, 159, 178, 180, 199, 202, 210, 213, 215, 215, 220, 222], "ζ = 1/2": [-112, -112, 55, 55, 100, 100, 115, 115, 132, 132, 137, 137, 154, 154, 178, 178, 205, 205, 213, 213, 214, 214, 225, 225]}}, "density_of_states": {"bin_width_cm-1": 20, "percent_of_modes": [1, 1, 5, 6, 4, 7, 10, 12, 11, 10, 16, 10, 1], "percent_imaginary": 4.1}, "mean_frequency_cm-1": null, "zero_point_energy_meV_per_atom": null, "vibrational_entropy_J_per_K_mol_atoms": null, "isochoric_heat_capacity_J_per_K_mol_atoms": null}, "ground_state": {"method": "r²SCAN", "program": "our DFT code", "energy_above_hull_meV_per_atom": 132, "magnetic_order": "antiferromagnetic"}, "notes_on_the_results": {"notes": ["The imaginary modes weren't calculated again with more k-points, although too few can make one where the bands are steep.", "There are imaginary modes at 3 of the 6 wavevectors that were calculated. The lowest calculated mode is 112i cm⁻¹ at q = (1/2, 1/2, 1/2). It has 60% of its kinetic energy on Ti, 19% on In and 13% on Ir. Ti moves furthest. So in r²SCAN the crystal would distort at 0 K, but that functional can invent such a mode in a magnetic metal. In our test it gave a stable ferromagnet (hcp Co) a mode of about 250i cm⁻¹ in two codes, where PBEsol has a real one at 266 cm⁻¹.", "At Γ the optical modes are at 60 (×2), 103 (×2), 141, 150 (×2), 152 (×3), 164, 191 (×2), 202, 205, 208 (×2), 208, 226 and 234 (×2) cm⁻¹.", "On the zone's boundary, where a wave doubles the cell, the lowest mode at each point is 112i cm⁻¹ at q = (1/2, 1/2, 1/2), 106i cm⁻¹ at q = (1/2, 0, 0), 67i cm⁻¹ at q = (1/2, 1/2, 0), 61 cm⁻¹ at q = (1, 1/2, 0) and 66 cm⁻¹ at q = (1, 0, 0).", "The sums over the modes don't count as values, since they need every mode to be real. With every imaginary mode, which is 4.1% of all, taken as a real one of the same size, the sums over the zone give a mean frequency of 151 cm⁻¹, a zero-point energy of 28.1 meV per atom, and at 298 K an entropy of 36.4 and a heat capacity of 23.7 J/(K·mol of atoms).", "The forces are those of its calculated antiferromagnetic order at 0 K.", "The dispersion's lines are in the reciprocal axes of the conventional cell, and run from Γ up to the wave that doubles the cell in which modes are counted, so each point also has the modes that are folded onto it. A point with * is interpolated, which is least sure for the lowest branches, and can make a real mode imaginary. On a superlattice under 10 Å across, a low mode with * can be off by half or more, as one was in our test of HfVGe. The moments make some equivalent directions unlike. Each line is only one of those, and its indices don't say which.", "The remaining notes are on the crystal's structure and ground state.", "In its magnetic order, a distortion strains the crystal by up to 0.7%, which is averaged out in the structure that is given."]}, "run_times": {"this_property": ["Our DFT code, r²SCAN single point, 32 runs (spin-polarised): from 1.8 min (16 atoms, 384 k-points) to 28 min (32 atoms, 192 k-points) on 16 vCPUs, summing to 6.4 h.", "phonopy, phonon spectrum and thermal properties from given force constants (8 atoms): 2 s on 4 vCPUs (AMD EPYC).", "phonopy, phonon density of states from given force constants (8 atoms): 1 s on 4 vCPUs (AMD EPYC).", "phonopy, phonon dispersion from given force constants (8 atoms): 1 s on 4 vCPUs (AMD EPYC).", "Together these used 103 vCPU-hours."]}}